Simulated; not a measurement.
{"formula": "In3SnS6", "space_group": "P2_1/m", "property": "plasma frequency and Fermi velocity", "method": {"name": "r²SCAN+rVV10", "program": "The DFT code and BoltzTraP2 26.3.1", "known_error": "In our tests on 28 metals, its plasma frequencies missed the measured ones by 13% in the median and were mostly too high, most of all in the magnets Fe and FeSn, at 1.7 and 2.6 times the measured."}, "notes": ["BoltzTraP2 interpolated the bands from 370 irreducible k-points. The sums over the Fermi surface are at 300 K, without spin–orbit coupling. The plasma frequency is Drude's, unscreened. All electrons are taken to have one mean free path λ, which isn't calculated. Correlations that make electrons heavier are left out."], "caution": "The crystal's structure or ground state is in some doubt; see the notes after the results.", "values": {"plasma_frequency_eV": 1.8, "rms_fermi_velocity_1e5_m_per_s": 5.51, "resistivity_times_mean_free_path_1e-16_ohm_m2": 84.6, "lowest_plasma_frequency_eV": 0.82, "highest_plasma_frequency_eV": 2.82, "resistivity_times_mean_free_path_along_best_axis_1e-16_ohm_m2": 34.6, "resistivity_times_mean_free_path_along_worst_axis_1e-16_ohm_m2": 381}, "structure": {"cell": {"a": 11.17, "b": 3.737, "c": 11.362, "beta": 114.31}, "sites": [["In", "2e", 0.0662, 0.25, 0.1724], ["In", "2e", 0.3163, 0.25, 0.8975], ["In", "2e", 0.7906, 0.25, 0.5238], ["Sn", "2e", 0.4709, 0.25, 0.2732], ["S", "2e", 0.0467, 0.25, 0.3931], ["S", "2e", 0.1043, 0.25, 0.9406], ["S", "2e", 0.4093, 0.25, 0.5551], ["S", "2e", 0.5733, 0.25, 0.9206], ["S", "2e", 0.7141, 0.25, 0.264], ["S", "2e", 0.7535, 0.25, 0.7378]], "relaxed_in": "r²SCAN+rVV10", "starting_structure": "a calculated one from the Alexandria database"}, "ground_state": {"method": "r²SCAN+rVV10", "program": "dft", "energy_above_hull_meV_per_atom": 87, "magnetic_order": "none"}, "notes_on_the_results": {"notes": ["The plasma frequency is 2.82 eV along b, 1.02 at 4° from [10−1] and 0.82 at 3° from [101], with a root mean square of 1.80. On their own k-mesh, these sums have 0.088 states per eV and atom at the Fermi level.", "The resistivity times λ is 34.6 × 10⁻¹⁶ Ω m² along b, 254 at 3° from [10−1] and 381 at 2° from [101], with a harmonic mean of 84.6.", "The remaining notes are on the crystal's structure and ground state.", "The crystal's strongest bonds, judged by their lengths, formed layers before its relaxation, and now form a three-dimensional network.", "Started from a learned potential's guess instead, DFT relaxes the crystal into another form, with space group P2_1/m and 22.29 Å³ per atom, which is 15 meV per atom lower, and which the energy above the hull doesn't count."]}, "run_times": {"this_property": ["r²SCAN+rVV10 single point with band energies, 5 runs (20 atoms, 120 k-points): from 18 s (bands at 52 k-points) to 51 s (bands at 320 k-points) on 16 vCPUs (AMD EPYC), summing to 3.1 min.", "BoltzTraP2, band interpolation and Boltzmann transport, 3 runs (20 atoms, 3 bands): from 2 s (52 irreducible k-points) to 2 s (370 irreducible k-points) on 4 vCPUs (AMD EPYC), summing to 6 s.", "Together these used 51 vCPU-minutes."]}}